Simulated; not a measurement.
{"formula": "Ca6Rh2Sn", "space_group": "Immm", "property": "Bader charges", "method": {"name": "r²SCAN, with Bader's analysis of the density", "program": "our DFT code", "known_error": "In our tests on over 100 crystals, our DFT code's and VASP's mean charges of an element differed by 0.01 e in the median, and by about 0.3 e at most, in perchlorates, where our DFT code's match a calculation with all the electrons."}, "notes": ["Sites are numbered by element in the order of the structure's list, and are given only where an element's atoms differ by 0.05 e or more.", "A Bader charge is not an oxidation state: in a salt it's usually smaller, and in an alloy it also counts how the atoms share the space.", "Our own script averages the atoms' charges, and gives any maximum of the density on a bond between two like atoms of a non-metal or metalloid to those atoms.", "Electrons between the atoms, as in an electride, count as an atom's unless the density has a maximum there.", "The values leave out spin–orbit coupling.", "The remaining notes are on the crystal's structure and ground state.", "r²SCAN can give a metal moments that are too large, or that the real one lacks, and can choose the wrong order."], "values": {"mean_charges_e": {"Ca": 1.2, "Rh": -2.17, "Sn": -2.38}, "charges_of_unlike_sites_e": {"Ca1": 1.16, "Ca2": 1.18, "Ca3": 1.24, "Rh1": -1.98, "Rh2": -2.37, "Sn1": -2.1, "Sn2": -2.66}, "mean_basin_volumes_Å3": {"Ca": 17.5, "Rh": 39.7, "Sn": 58.3}, "electrons_outside_the_atoms_per_formula_unit": 0.45}, "structure": {"cell": {"a": 9.616, "b": 9.734, "c": 10.724}, "sites": [["Ca", "8l", 0, 0.1866, 0.1694], ["Ca", "8m", 0.2959, 0, 0.2397], ["Ca", "8n", 0.3183, 0.2885, 0], ["Rh", "4e", 0.1479, 0, 0], ["Rh", "4i", 0, 0, 0.3797], ["Sn", "2b", 0, 0.5, 0.5], ["Sn", "2d", 0.5, 0, 0.5]], "relaxed_in": "r²SCAN", "starting_structure": "a calculated one from the Alexandria database"}, "ground_state": {"method": "r²SCAN", "program": "our DFT code", "energy_above_hull_meV_per_atom": 31, "magnetic_order": "ferromagnetic"}, "notes_on_the_results": {"notes": ["The density has maxima away from the nuclei, whose 0.45 electrons per formula unit belong to no atom.", "The basins leave out 3% of the cell, where the density is under 0.001 electrons per bohr³ or belongs to no atom."]}, "run_times": {"this_property": ["Our DFT code, r²SCAN single point with Bader charges (18 atoms, 192 k-points, spin-polarised): 1.9 min on 16 vCPUs (Intel Xeon)."]}}